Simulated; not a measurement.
{"title": "On fluorinated wurtzite ZnO(10-10), with 11.9 F per nm², WCl₆ hands one Cl to one Zn atom, and leaves with one of the surface's halogen atoms", "sort": "barrier of a ligand exchange", "process": "A model of a step in thermal atomic layer etching. Materials and reagents are varied systematically, so this pair needn't be a known or workable etch.", "equation": "F* + WCl₆ → Cl* + WFCl₅", "notation": "A star marks what is bound to the surface. Each gas is the one written molecule, though some would condense or form dimers, as those of Al and Ga do strongly.", "surface": "fluorinated wurtzite ZnO(10-10), with 11.9 F per nm². The reacting atom is one of the top Zn atoms, chosen for its bonds to F. It starts with 4 F and 1 O as neighbours, of which no F is terminal. Only paths that hand the ligand to that atom were searched.", "series": [{"series": "On fluorides and fluorinated surfaces, WCl₆ hands one Cl to a metal atom, and leaves with one of the surface's halogen atoms", "what_changes": "the surface", "here": "fluorinated wurtzite ZnO(10-10), with 11.9 F per nm²"}, {"series": "On fluorinated wurtzite ZnO(10-10), with 11.9 F per nm², a reagent hands one Cl to one Zn atom, and leaves with one of the surface's halogen atoms", "what_changes": "the reagent", "here": "WCl₆"}], "method": {"slab": "The slab was cut from the bulk crystal, with 4 bilayers, of which the lowest 2 are held. Some of the top layer's O were each exchanged for two F, at places that were sought with the learned potential PET-MAD and ranked in r²SCAN+rVV10. That layer is an oxyfluoride, with about a quarter of the F below the surface. Its back has the same ending, which is held too. For this record DFT relaxed all but the 72 held atoms of the slab's 144 (Zn₆₄O₄₈F₃₂), in a periodic cell of 12.23 by 12.23 Å at 116° (1.34 nm²) that is 30 Å high.", "dft": "Plane-wave PAW DFT, with a cutoff of 570 eV (around which the plane waves fade out), the Γ point alone, Gaussian smearing of 0.02 eV and a dipole correction. Each gas is one molecule in a box, at the same cutoff. Structures were converged on r²SCAN+rVV10's own forces, to 0.03 eV/Å unless a doubt says otherwise, by our optimiser, in which a learned potential only chooses the next point. Each energy is then a single point with a search for lower electronic states, magnetic ones included. The values in HSE06-D3(BJ), rev-vdW-DF2 and RPBE are such single points on r²SCAN+rVV10's structures, and not those methods' own minima or saddles. RPBE has no dispersion term, so can put a state that dispersion binds, as it does a large adsorbed molecule, far too high.", "search": "Paths were searched with the potential PET-MAD (PET-MAD-S 1.6, learned from r²SCAN without spin), with D3(BJ) added. From 96 choices of reacting atoms it relaxed 218 poses with the bonds half made, tried to climb from 32 of them to saddles, and drove the bonds from 20 other starts, and found 17 paths, repeats included. The choices were of these sorts: W goes to a bridging F of the same Zn atom; W goes to a bridging F that isn't bonded to that Zn atom. 4 of the lowest paths were then tried in DFT. The record gives one that runs downhill from the gas if there is one, and otherwise the lowest, preferring those without side reactions. Each saddle has a negative curvature in DFT, and was followed down on both sides. A lower path, or another reaction altogether, may exist. Any barrier between the gas and the path's start wasn't searched for in DFT. Where a path's products lie above its saddle, it was ranked mostly by their energy in the potential. The potential also searched for deeper bound states, from about 30 starts in which the ligand had already passed. In r²SCAN+rVV10, none had a rise to the products over 0.1 eV above the path's largest.", "zero_point_terms": "They are harmonic, from the vibrations of 16 atoms at and around the reacting bonds, with all the others held.", "warnings": "The optimiser's points go through the program's interface for dynamics, which can warn of a trajectory's energy whenever the search jumps to an unrelated structure. A real change of electronic state at a given structure shows against its single point, and is then listed as a doubt."}, "known_errors": ["This sort missed our check against the temperatures at which chlorosilanes begin to exchange Cl for F on fluoride powders, which tests only an order. Over 14 cases, the path's highest point over the free reagent in r²SCAN+rVV10 put 16 of 22 like pairs (73%) in the measured order, where the mark was 75% and chance gives 50%. No other reagent or sort of surface was tested. Si(CH₃)₄, which doesn't react, lay above SiCl₄ on 5 of the 5 fluorides that have both values, where the mark was 5 of 6. No single step's measured barrier was found.", "A search with twice the effort and another seed led DFT to a highest saddle or a product over 0.1 eV lower in 8 of 28 repeated cases (by up to 1.19 eV), and to another sort of outcome in 3. On bare oxides alone, it found a lower one in 4 of 7. A finer k-mesh changed 14 cases' energies by 0.003 eV on average (0.4% of their mean size), and by at most 0.01.", "Molecules and crystals passed our check of the changes between like cases, against measured or tabulated enthalpies, which include the vibrations that these energies lack. r²SCAN+rVV10's mean errors, with their shares of the enthalpies' mean size, were 0.17 eV (5%) for 19 sublimations of halides, 0.10 eV (9%) for 13 gaseous dimers and adducts, 0.31 eV (33%) for 9 gas reactions that each exchange two to four F for Cl (half of it from InF₃ alone) and 0.33 eV (35%) for 4 reactions that form gaseous acetylacetonates. In the first two groups its values mostly lie above the enthalpies. On r²SCAN+rVV10's structures the four shares were 4, 8, 50 and 52% in HSE06-D3(BJ); 11, 10, 39 and 46% in rev-vdW-DF2; 43, 42, 41 and 53% in RPBE; 4, 5, 35 and 24% in ωB97M-V.", "Energies are electronic ones, extrapolated to no smearing, with no zero-point, thermal or entropy terms and no spin–orbit coupling. They hold for this slab and coverage, and the slab's size wasn't varied for this case."], "reacting_bonds": {"site_and_mechanism": "W goes to a bridging F of the same Zn atom", "bonds_to_form": ["Cl147–Zn131", "W145–F144"], "bonds_to_break": ["W145–Cl147"], "bonds_free_to_break_or_stay": ["F144–Zn131", "F144–Zn133"]}, "outcome": "Two saddles were found on the path.", "values": [{"quantity": "barrier", "definition": "The energy of saddle 1 less that of the adsorbed complex. It's the path's largest rise from a minimum to a later saddle. The path itself starts 0.06 eV above the latter, and no barrier between those two was calculated. Each method takes its own largest such value, among the sound states that it calculated, so in RPBE it's from the adsorbed complex to saddle 2.", "eV": {"r²SCAN+rVV10": 0.56, "HSE06-D3(BJ)": 0.57, "rev-vdW-DF2": 0.6, "RPBE": 0.92}, "agreement": "The slab's 3 methods with dispersion span 0.04 eV, or 7% of r²SCAN+rVV10's value.", "zero_point_term_to_add_eV": {"r²SCAN+rVV10": 0.0}}, {"quantity": "saddle's energy from the gas", "definition": "The energy of saddle 1 less that of the reactants apart. It's negative where the saddle lies below the gas's level. Each method takes its own largest such value, among the sound states that it calculated, so in RPBE it's from the reactants apart to saddle 2.", "eV": {"r²SCAN+rVV10": -0.07, "HSE06-D3(BJ)": -0.12, "rev-vdW-DF2": 0.18, "RPBE": 1.51}, "agreement": "The slab's 3 methods with dispersion disagree on the sign, and span 0.30 eV. RPBE, without dispersion, has the opposite sign to r²SCAN+rVV10.", "zero_point_term_to_add_eV": {"r²SCAN+rVV10": 0.01}}, {"quantity": "reverse barrier", "definition": "The energy of saddle 1 less that of the path's end. It's the largest such rise on the way back from the path's end. Each method takes its own largest such value, among the sound states that it calculated, so in RPBE it's from the path's end to saddle 2.", "eV": {"r²SCAN+rVV10": 0.97, "HSE06-D3(BJ)": 0.83, "rev-vdW-DF2": 0.82, "RPBE": 0.6}, "agreement": "The slab's 3 methods with dispersion span 0.15 eV, or 15% of r²SCAN+rVV10's value.", "zero_point_term_to_add_eV": {"r²SCAN+rVV10": -0.01}}, {"quantity": "largest rise", "definition": "Each method's own largest rise from one state to a later one, between the reactants and the products, among the states that it calculated. In r²SCAN+rVV10 it's from the adsorbed complex to saddle 1.", "eV": {"r²SCAN+rVV10": 0.56, "HSE06-D3(BJ)": 0.57, "rev-vdW-DF2": 0.6, "RPBE": 1.51}, "agreement": "The slab's 3 methods with dispersion span 0.04 eV, or 7% of r²SCAN+rVV10's value.", "zero_point_term_to_add_eV": {"r²SCAN+rVV10": 0.0}}, {"quantity": "adsorption energy", "definition": "The energy of the adsorbed complex less that of the reactants apart. It's negative where the gas binds, before it reacts. Only places near the reacting sites were searched.", "eV": {"r²SCAN+rVV10": -0.63, "HSE06-D3(BJ)": -0.69, "rev-vdW-DF2": -0.42, "RPBE": 0.59}, "agreement": "The slab's 3 methods with dispersion agree on the sign, and span 0.27 eV, or 43% of r²SCAN+rVV10's value. RPBE, without dispersion, has the opposite sign to r²SCAN+rVV10.", "zero_point_term_to_add_eV": {"r²SCAN+rVV10": 0.02}}, {"quantity": "reaction energy", "definition": "The energy of the products apart less that of the reactants apart. It's negative where the step releases energy. The surface after was relaxed from this path's end, and may not be in its lowest form.", "eV": {"r²SCAN+rVV10": -0.8, "HSE06-D3(BJ)": -0.77, "rev-vdW-DF2": -0.72, "RPBE": -0.67}, "agreement": "The slab's 3 methods with dispersion agree on the sign, and span 0.08 eV, or 10% of r²SCAN+rVV10's value. RPBE, without dispersion, has the same sign as r²SCAN+rVV10.", "zero_point_term_to_add_eV": {"r²SCAN+rVV10": 0.0}}, {"quantity": "reaction energy before anything leaves", "definition": "The energy of the path's end less that of the reactants apart.", "eV": {"r²SCAN+rVV10": -1.05, "HSE06-D3(BJ)": -0.95, "rev-vdW-DF2": -0.64, "RPBE": 0.91}, "agreement": "The slab's 3 methods with dispersion agree on the sign, and span 0.41 eV, or 39% of r²SCAN+rVV10's value. RPBE, without dispersion, has the opposite sign to r²SCAN+rVV10.", "zero_point_term_to_add_eV": {"r²SCAN+rVV10": 0.02}}, {"quantity": "desorption energy of what leaves", "definition": "The energy of the products apart less that of the path's end. It includes the surface's relaxation afterwards, and no barrier to it was searched for.", "eV": {"r²SCAN+rVV10": 0.25, "HSE06-D3(BJ)": 0.18, "rev-vdW-DF2": -0.08, "RPBE": -1.58}, "agreement": "The slab's 3 methods with dispersion disagree on the sign, and span 0.33 eV, or 132% of r²SCAN+rVV10's value. RPBE, without dispersion, has the opposite sign to r²SCAN+rVV10.", "zero_point_term_to_add_eV": {"r²SCAN+rVV10": -0.02}}], "rate_constants": {"about": "log₁₀ of rates in s⁻¹ over one saddle at one site, by harmonic transition-state theory. Each takes its method's energies, and r²SCAN+rVV10's quantum vibrations of the atoms that the zero-point terms cover, with those under 50 cm⁻¹ raised to that. The spread is that of the methods with dispersion. It isn't the whole error, since tunnelling, other paths, anharmonic motion and the other atoms' entropy are left out. None is given where a barrier is too low for the theory, or from a molecule that the method binds by under 3kT. They haven't been checked against measurements, and aren't rates of growth or etching.", "tables": [{"of": "From the gas over saddle 1. It's for a free site and an ideal gas at 1 Torr, and holds while adsorbed molecules mostly desorb again. None is given where they would mostly fill the site. In RPBE another of the path's rises is larger, so there the step can be slower than this.", "rates": [{"celsius": 150, "log10_per_second": {"r²SCAN+rVV10": 0.6, "HSE06-D3(BJ)": 1.1, "rev-vdW-DF2": -2.4, "RPBE": -17.7}, "spread_in_decades": 3.5}, {"celsius": 250, "log10_per_second": {"r²SCAN+rVV10": 0.6, "HSE06-D3(BJ)": 1.1, "rev-vdW-DF2": -1.8, "RPBE": -14.2}, "spread_in_decades": 2.9}, {"celsius": 350, "log10_per_second": {"r²SCAN+rVV10": 0.7, "HSE06-D3(BJ)": 1.0, "rev-vdW-DF2": -1.4, "RPBE": -11.8}, "spread_in_decades": 2.4}]}, {"of": "From the adsorbed complex over saddle 1. The molecule can desorb instead, so this doesn't rank gases by how readily they react.", "rates": [{"celsius": 150, "log10_per_second": {"r²SCAN+rVV10": 5.6, "HSE06-D3(BJ)": 5.5, "rev-vdW-DF2": 5.1, "RPBE": null}, "spread_in_decades": 0.5}, {"celsius": 250, "log10_per_second": {"r²SCAN+rVV10": 6.9, "HSE06-D3(BJ)": 6.8, "rev-vdW-DF2": 6.5, "RPBE": null}, "spread_in_decades": 0.4}, {"celsius": 350, "log10_per_second": {"r²SCAN+rVV10": 7.8, "HSE06-D3(BJ)": 7.7, "rev-vdW-DF2": 7.4, "RPBE": null}, "spread_in_decades": 0.4}]}, {"of": "Backwards from the path's end over saddle 1. The molecule can desorb instead, so this doesn't rank gases by how readily they react.", "rates": [{"celsius": 150, "log10_per_second": {"r²SCAN+rVV10": 0.8, "HSE06-D3(BJ)": 2.5, "rev-vdW-DF2": null, "RPBE": null}}, {"celsius": 250, "log10_per_second": {"r²SCAN+rVV10": 3.0, "HSE06-D3(BJ)": 4.4, "rev-vdW-DF2": null, "RPBE": null}}, {"celsius": 350, "log10_per_second": {"r²SCAN+rVV10": 4.5, "HSE06-D3(BJ)": null, "rev-vdW-DF2": null, "RPBE": null}}]}]}, "notes": ["HSE06-D3(BJ)'s values are less sure, since the program warned of saddle 2 (dispersion reference change)."], "states": {"about": "All of these are r²SCAN+rVV10's, unless a key names another method. An atom's number is its place in the cell, and a bonded neighbour is any atom within about 1.3 times the sum of the covalent radii, which at a saddle can be a mere contact. Energies count from the surface before the step, with any arriving gas far away. An imaginary wavenumber is from DFT's curvature along a direction that the optimiser's model gave, so its size is a lower limit. A slab's gap and edges are those of the whole thin slab at its k-points, surface states and underside included, so they aren't the material's own. Where a molecule has no bound empty level, its LUMO is a state of its box. The dipole is the whole cell's, and is positive where its positive end is on top.", "in_order": [{"state": "the surface before the step", "is": "a minimum", "lengths_Å": {"F144–Zn131": 1.94, "F144–Zn133": 1.94}, "bonded_neighbours_Å": {"Zn131": "F139 1.92, F144 1.94, F122 2.08, F107 2.23, O117 2.01", "Zn133": "O125 1.90, O117 2.09, F144 1.94, F138 1.95", "F144": "Zn131 1.94, Zn133 1.94"}, "bader_charges_e": {"Zn131": 1.46, "Zn133": 1.41, "F144": -0.74}, "gap_eV": {"r²SCAN+rVV10": 1.79, "HSE06-D3(BJ)": 3.08}, "band_edges_from_the_vacuum_eV": {"r²SCAN+rVV10": {"highest_filled": -7.93, "lowest_empty": -6.14}, "HSE06-D3(BJ)": {"highest_filled": -8.88, "lowest_empty": -5.8}}, "dipole_e_Å": -0.04}, {"state": "the arriving gas", "is": "a molecule of WCl₆", "lengths_Å": {"W145–Cl147": 2.29}, "bonded_neighbours_Å": {"W145": "Cl150 2.29, Cl148 2.29, Cl147 2.29, Cl146 2.29, Cl151 2.29, Cl149 2.29", "Cl147": "W145 2.29"}, "bader_charges_e": {"W145": 2.55, "Cl147": -0.42}, "homo_lumo_gap_eV": {"r²SCAN+rVV10": 2.4, "HSE06-D3(BJ)": 3.2}}, {"state": "the adsorbed complex", "is": "a minimum off the path, the lowest that was found with the gas whole, which may lie at another site", "energy_eV": -0.63, "lengths_Å": {"W145–Cl147": 2.28, "Cl148–Zn132": 3.02, "Cl148–F122": 2.9}, "bonded_neighbours_Å": {"F122": "Zn110 1.97, Zn115 2.04, Zn131 2.06", "Zn132": "F140 1.92, F142 1.94, F121 2.10, F108 2.27, O119 2.02", "W145": "Cl151 2.28, Cl146 2.28, Cl147 2.28, Cl149 2.29, Cl150 2.29, Cl148 2.34", "Cl147": "W145 2.28", "Cl148": "W145 2.34"}, "bader_charges_e": {"F122": -0.79, "Zn132": 1.45, "W145": 2.54, "Cl147": -0.4, "Cl148": -0.48, "sum over the atoms from the gas": 0.03}, "gap_eV": {"r²SCAN+rVV10": 1.63, "HSE06-D3(BJ)": 2.75}, "dipole_e_Å": 0.29}, {"state": "the path's start", "is": "a minimum", "energy_eV": -0.57, "lengths_Å": {"Cl147–Zn131": 3.12, "W145–F144": 4.09, "W145–Cl147": 2.34, "F144–Zn131": 1.93, "F144–Zn133": 1.94}}, {"state": "saddle 1", "is": "a saddle", "energy_eV": -0.07, "lengths_Å": {"Cl147–Zn131": 2.49, "W145–F144": 2.8, "W145–Cl147": 2.53, "F144–Zn131": 2.01, "F144–Zn133": 1.97}, "angles_deg": {"W145–Cl147–Zn131": 106, "F144–Zn131–Cl147": 75, "Cl147–W145–F144": 62, "Zn131–F144–W145": 111, "Zn133–F144–W145": 120}, "imaginary_wavenumber_per_cm": 56, "bonded_neighbours_Å": {"Zn131": "F139 1.94, F144 2.01, F122 2.15, F107 2.26, O117 2.04, Cl147 2.49", "Zn133": "O125 1.90, O117 2.04, F138 1.95, F144 1.97", "F144": "Zn133 1.97, Zn131 2.01", "W145": "Cl151 2.24, Cl148 2.26, Cl150 2.29, Cl146 2.30, Cl149 2.30, Cl147 2.53", "Cl147": "Zn131 2.49, W145 2.53"}, "bader_charges_e": {"Zn131": 1.44, "Zn133": 1.4, "F144": -0.76, "W145": 2.5, "Cl147": -0.53}, "gap_eV": {"r²SCAN+rVV10": 1.4, "HSE06-D3(BJ)": 2.54}, "dipole_e_Å": 0.42}, {"state": "intermediate 1", "is": "a minimum", "energy_eV": -0.22, "lengths_Å": {"Cl147–Zn131": 2.36, "W145–F144": 2.15, "W145–Cl147": 2.71, "F144–Zn131": 2.2, "F144–Zn133": 2.04}}, {"state": "saddle 2", "is": "a saddle", "energy_eV": -0.21, "lengths_Å": {"Cl147–Zn131": 2.31, "W145–F144": 2.08, "W145–Cl147": 2.95, "F144–Zn131": 2.31, "F144–Zn133": 2.05}, "angles_deg": {"W145–Cl147–Zn131": 92, "F144–Zn131–Cl147": 72, "Cl147–W145–F144": 62, "Zn131–F144–W145": 121, "Zn133–F144–W145": 135}, "imaginary_wavenumber_per_cm": 49, "bonded_neighbours_Å": {"Zn131": "F139 1.95, F122 2.14, F107 2.17, F144 2.31, O117 2.04, Cl147 2.31", "Zn133": "O125 1.89, O117 1.99, F138 1.93, F144 2.05", "F144": "Zn133 2.05, Zn131 2.31, W145 2.08", "W145": "F144 2.08, Cl148 2.25, Cl151 2.26, Cl149 2.30, Cl146 2.30, Cl150 2.33, Cl147 2.95", "Cl147": "Zn131 2.31, W145 2.95"}, "bader_charges_e": {"Zn131": 1.41, "Zn133": 1.4, "F144": -0.74, "W145": 2.57, "Cl147": -0.57}, "gap_eV": {"r²SCAN+rVV10": 1.54, "HSE06-D3(BJ)": 2.44}, "dipole_e_Å": 0.25}, {"state": "the path's end", "is": "a minimum", "energy_eV": -1.05, "lengths_Å": {"Cl147–Zn131": 2.29, "W145–F144": 1.98, "W145–Cl147": 4.29, "F144–Zn131": 2.29, "F144–Zn133": 2.33}, "bonded_neighbours_Å": {"Zn131": "F139 1.95, F122 2.14, F107 2.16, F144 2.29, O117 2.07, Cl147 2.29", "Zn133": "O125 1.89, O117 1.94, F138 1.93", "F144": "W145 1.98, Zn131 2.29", "W145": "F144 1.98, Cl146 2.24, Cl149 2.27, Cl150 2.27, Cl148 2.27, Cl151 2.28", "Cl147": "Zn131 2.29, Zn113 2.52"}, "bader_charges_e": {"Zn131": 1.41, "Zn133": 1.38, "F144": -0.71, "W145": 2.64, "Cl147": -0.61}, "gap_eV": {"r²SCAN+rVV10": 1.1, "HSE06-D3(BJ)": 2.14}, "dipole_e_Å": 0.69, "other_bonds_since_the_reactants": "Zn113–Cl147 formed"}, {"state": "the surface after the step", "is": "a minimum", "lengths_Å": {"Cl147–Zn131": 2.29}, "bonded_neighbours_Å": {"Zn131": "F139 1.93, F122 2.09, F107 2.20, O117 2.02, Cl147 2.29", "Zn133": "O125 1.90, O117 2.10, F138 1.96, Cl147 2.28", "Cl147": "Zn133 2.28, Zn131 2.29"}, "bader_charges_e": {"Zn131": 1.39, "Zn133": 1.34, "Cl147": -0.58}, "gap_eV": {"r²SCAN+rVV10": 1.79, "HSE06-D3(BJ)": 3.07}, "band_edges_from_the_vacuum_eV": {"r²SCAN+rVV10": {"highest_filled": -7.9, "lowest_empty": -6.11}, "HSE06-D3(BJ)": {"highest_filled": -8.85, "lowest_empty": -5.78}}, "dipole_e_Å": -0.02, "other_bonds_since_the_reactants": "Zn133–Cl147 formed"}, {"state": "the leaving gas", "is": "a molecule of WCl₅F", "lengths_Å": {"W145–F144": 1.86}, "bonded_neighbours_Å": {"F144": "W145 1.86", "W145": "F144 1.86, Cl146 2.28, Cl149 2.29, Cl148 2.29, Cl151 2.29, Cl150 2.29"}, "bader_charges_e": {"F144": -0.58, "W145": 2.72}, "homo_lumo_gap_eV": {"r²SCAN+rVV10": 2.33, "HSE06-D3(BJ)": 3.12}}]}, "structures": {"about": "Positions in Å of the reacting groups and the atoms that hold them, with the vacuum along +z. The minima and saddles are r²SCAN+rVV10's. The slab is periodic in its plane, so two bonded atoms may be printed a cell apart.", "the path's start": "F107 -1.09 4.80 15.84; Zn113 -0.95 8.28 16.23; O117 0.61 7.14 16.33; F122 1.88 4.45 16.82; O125 3.69 7.18 17.05; Zn131 0.23 5.54 17.50; Zn133 2.03 7.87 17.68; F138 2.51 9.67 18.26; F139 -0.90 4.19 18.28; F144 1.39 6.40 18.78; W145 -0.91 8.47 21.46; Cl146 -0.53 9.44 23.48; Cl147 -1.34 7.47 19.39; Cl148 -1.04 10.52 20.44; Cl149 -3.16 8.51 21.83; Cl150 1.33 8.44 21.01; Cl151 -0.76 6.38 22.37", "saddle 1": "F107 -1.10 4.83 15.87; Zn113 -0.95 8.27 16.22; O117 0.63 7.16 16.32; F122 1.84 4.51 16.88; O125 3.69 7.17 17.05; Zn131 0.15 5.63 17.58; Zn133 2.04 7.92 17.59; F138 2.54 9.68 18.28; F139 -0.72 4.04 18.29; F144 1.32 6.61 18.87; W145 -0.11 7.48 21.11; Cl146 0.08 7.98 23.35; Cl147 -1.42 6.92 19.02; Cl148 -0.04 9.50 20.09; Cl149 -2.32 7.75 21.73; Cl150 2.17 7.63 21.29; Cl151 -0.01 5.25 21.27", "saddle 2": "F107 -1.12 4.86 15.85; Zn113 -0.98 8.26 16.29; O117 0.65 7.18 16.31; F122 1.80 4.55 16.90; O125 3.67 7.19 17.04; Zn131 0.06 5.63 17.50; Zn133 2.03 8.05 17.45; F138 2.57 9.71 18.28; F139 -0.67 3.98 18.23; F144 1.39 6.82 18.96; W145 0.81 7.09 20.94; Cl146 1.39 7.33 23.16; Cl147 -1.31 6.85 18.91; Cl148 0.45 9.22 20.31; Cl149 -1.24 7.04 21.97; Cl150 3.12 7.35 20.85; Cl151 0.82 4.84 20.82", "the path's end": "F107 -1.11 4.82 15.87; Zn113 -1.03 8.22 16.39; O117 0.67 7.20 16.28; F122 1.78 4.56 16.84; O125 3.65 7.23 17.03; Zn131 0.06 5.64 17.49; Zn133 2.00 8.12 17.34; F138 2.53 9.70 18.32; F139 -0.69 4.03 18.31; F144 1.66 6.45 18.92; W145 2.27 6.03 20.76; Cl146 2.99 5.55 22.82; Cl147 -1.30 7.10 18.63; Cl148 1.77 8.20 21.18; Cl149 0.13 5.46 21.23; Cl150 4.34 6.63 20.05; Cl151 2.59 3.93 19.93"}, "run_times": ["search for a molecule's low forms with the learned potential OrbMol-v2, 2 runs (7 atoms): 17 to 19 s each on 8 vCPUs (AMD EPYC, Intel Xeon).", "search for the step's paths with the learned potential PET-MAD and D3(BJ) (151 atoms): 6,356 s on 16 vCPUs (AMD EPYC).", "r²SCAN+rVV10 relaxation, with the learned potential PET-MAD choosing the steps, 12 runs (144 to 151 atoms): 44 to 211 s each on 16 vCPUs (AMD EPYC, Intel Xeon).", "r²SCAN+rVV10 single point, with a search for lower electronic states, 17 runs (144 to 151 atoms): 71 to 264 s each on 16 vCPUs (AMD EPYC, Intel Xeon, Intel Xeon 6975P-C).", "r²SCAN+rVV10 relaxation of a molecule in the DFT code, with the learned potential PET-MAD choosing the steps, 3 runs (7 atoms): 17 to 27 s each on 8 vCPUs (AMD EPYC).", "r²SCAN+rVV10 single point of a molecule in the DFT code, with a search for lower electronic states, 5 runs (7 atoms): 34 to 68 s each on 8 vCPUs (AMD EPYC, AMD EPYC 9755).", "r²SCAN+rVV10 search for saddles and their ends in the DFT code, with the learned potential PET-MAD choosing the steps (151 atoms): 2,882 s on 16 vCPUs (Intel Xeon).", "rev-vdW-DF2 single point of a molecule in the DFT code, with a search for lower electronic states, 4 runs (7 atoms): 25 to 42 s each on 8 vCPUs (AMD EPYC, AMD EPYC 9755).", "RPBE single point of a molecule in the DFT code, with a search for lower electronic states, 4 runs (7 atoms): 12 to 22 s each on 8 vCPUs (AMD EPYC, AMD EPYC 9755).", "HSE06-D3(BJ) single point of a molecule in the DFT code, with a search for lower electronic states, 3 runs (7 atoms): 12 to 14 s each on one H100.", "rev-vdW-DF2 single point, with a search for lower electronic states, 3 runs (144 atoms): 48 to 76 s each on 16 vCPUs (AMD EPYC).", "RPBE single point, with a search for lower electronic states, 3 runs (144 atoms): 33 to 54 s each on 16 vCPUs (AMD EPYC).", "HSE06-D3(BJ) single point, with a search for lower electronic states, 2 runs (144 atoms): 15 to 17 s each on one H100.", "rev-vdW-DF2 single points on 5 structures in the DFT code, with a search for lower electronic states (151 atoms): 455 s on 16 vCPUs (Intel Xeon).", "RPBE single points on 5 structures in the DFT code, with a search for lower electronic states (151 atoms): 323 s on 16 vCPUs (Intel Xeon 6975P-C).", "HSE06-D3(BJ) single points on 5 structures in the DFT code, with a search for lower electronic states (151 atoms): 86 s on one H100.", "r²SCAN+rVV10 force constants by finite differences in the DFT code, 6 runs (144 to 151 atoms): 526 to 5,330 s each on 16 vCPUs (AMD EPYC, Intel Xeon, Intel Xeon 6975P-C).", "r²SCAN+rVV10 force constants by finite differences in the DFT code, 2 runs (7 atoms): 161 to 163 s each on 8 vCPUs (AMD EPYC).", "search for bound states with the learned potential PET-MAD and D3(BJ) (151 atoms): 259 s on 16 vCPUs (Intel Xeon).", "HSE06-D3(BJ) single point, with a search for lower electronic states (144 atoms): 15 s on one H200.", "ωB97M-V single point, with a search for lower electronic states, 2 runs (144 atoms): 29 to 31 s each on one H200.", "search for low forms with the learned potential PET-MAD and D3(BJ) (144 atoms): 975 s on 16 vCPUs (AMD EPYC).", "r²SCAN+rVV10 relaxation of a molecule in the DFT code, with the learned potential OrbMol-v2 choosing the steps, 2 runs (7 atoms): 18 to 25 s each on 16 vCPUs (AMD EPYC).", "HSE06-D3(BJ) single point of a molecule in the DFT code, with a search for lower electronic states (7 atoms): 8 s on one H200.", "ωB97M-V single point of a molecule in the DFT code, with a search for lower electronic states (7 atoms): 18 s on one H200.", "ωB97M-V single point of a molecule in the DFT code, with a search for lower electronic states (7 atoms): 15 s on one H100."]}